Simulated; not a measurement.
{"formula": "CsPbI3", "space_group": "Pnma", "property": "orbital make-up of the electronic states", "method": {"name": "r²SCAN+rVV10, with Löwdin's projections of the states", "program": "our DFT code", "known_error": "In our tests on 61 crystals, our DFT code and VASP agreed within 0.05 eV on a centre and 1 point on a share nine times in ten, but another choice of orbitals often changes a share by 10 to 60% of itself, and typically moves a centre by 0.1 eV, or by 0.3 for an early metal's d and 0.7 for a metal's p."}, "notes": ["Our DFT code projects the states on free atoms' orbitals, made orthogonal by Löwdin's method, and our own script averages over energy, so counts and shares are approximate.", "A shell's centre is the mean energy of the middle 80% of its filled states, over all its element's atoms, and its marks are the means around their 10% and 90% points. Its count includes its share of the bonds, so a formally empty shell has one too.", "Energies are from the valence-band top, and states are counted down to −17 eV. A shell may have gaps between its marks, so its centre is a mean and needn't be a level. Weight in a distant band can pull a mark far out, and the centre too.", "The shares of the highest filled and the lowest empty state are means over any states that are degenerate with them. Those within 0.3 eV can differ, since a flatter band nearby can outweigh that state.", "The rest of the states lies in shells that aren't named, such as most elements' outer s, or in no orbital, as between the atoms. Most metals' empty p shells aren't projected on, so their neighbours' counts and shares take in part of that weight.", "The empty d shell of Cs isn't projected on, so the other atoms' shares take in part of that weight.", "These states are calculated without spin–orbit coupling, which would split Cs 5p, I 5p and Pb 6p.", "The remaining notes are on the crystal's structure and ground state.", "Without spin–orbit coupling, the gap in r²SCAN+rVV10 of a halide of Tl or Pb is typically about 10% too narrow.", "With spin–orbit coupling a gap in r²SCAN+rVV10 is usually too narrow, so it needn't be nearer the real one than the gap without."], "caution": "The crystal's structure or ground state is in some doubt; see the notes after the results.", "structure": {"cell": {"a": 10.448, "b": 4.789, "c": 17.746}, "sites": [["Cs", "4c", 0.0836, 0.25, 0.1715], ["Pb", "4c", 0.3396, 0.25, 0.9391], ["I", "4c", 0.1999, 0.25, 0.7862], ["I", "4c", 0.3385, 0.25, 0.5022], ["I", "4c", 0.4669, 0.25, 0.1142]], "relaxed_in": "r²SCAN+rVV10", "starting_structure": "a measured one from the Crystallography Open Database"}, "values": {"filled_shells": {"Cs 5p": {"electrons_per_atom": 6.0, "centre_eV": -7.44, "lower_mark_eV": -7.6, "upper_mark_eV": -7.3}, "Pb 6s": {"electrons_per_atom": 2.0, "centre_eV": -6.82, "lower_mark_eV": -8.5, "upper_mark_eV": -1.5}, "Pb 6p": {"electrons_per_atom": 1.6, "centre_eV": null, "lower_mark_eV": null, "upper_mark_eV": -1.4}, "I 5p": {"electrons_per_atom": 5.4, "centre_eV": -1.31, "lower_mark_eV": -2.6, "upper_mark_eV": -0.5}}, "shares_within_0.3_eV_of_the_valence_band_top_percent": {"I 5p": 86, "Pb 6s": 12, "Pb 6p": 1, "the rest": 1}, "shares_within_0.3_eV_of_the_conduction_band_bottom_percent": {"Pb 6p": 74, "I 5p": 13, "the rest": 13}, "shares_of_the_highest_filled_state_percent": {"I 5p": 86, "Pb 6s": 13, "the rest": 1}, "shares_of_the_lowest_empty_state_percent": {"Pb 6p": 78, "I 5p": 8, "the rest": 14}}, "ground_state": {"method": "r²SCAN+rVV10", "program": "our DFT code", "energy_above_hull_meV_per_atom": 0, "magnetic_order": "none"}, "notes_on_the_results": {"notes": ["Part of Pb 6p lies far down, among the s bands, which pull its lower mark down to −10.9 eV, and can pull its centre too, which comes out at −3.05 eV, so neither is given as a value.", "The highest energy at which Cs 5p holds most of the states is −7.36 eV, with no empty range between that and the next filled states.", "The remaining notes are on the crystal's structure and ground state.", "Another structure of this formula, a measured one (COD 4127359) in space group Pnma too but with its atoms arranged differently, lies 26 meV per atom above the crystal.", "The ground state's band edges weren't searched for again with spin–orbit coupling, so its gap with that may be too wide."]}, "run_times": {"this_property": ["Our DFT code, r²SCAN+rVV10 single point with density of states (20 atoms, 54 k-points, 288-point k-mesh for the density of states): 2.3 min on 16 vCPUs (AMD EPYC)."]}}